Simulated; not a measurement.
{"formula": "ZnGa5Al4", "space_group": "I4", "property": "orbital make-up of the electronic states", "method": {"name": "r²SCAN, with Löwdin's projections of the states", "program": "our DFT code", "known_error": "In our tests on 61 crystals, our DFT code and VASP agreed within 0.05 eV on a centre and 1 point on a share nine times in ten, but another choice of orbitals often changes a share by 10 to 60% of itself, and typically moves a centre by 0.1 eV, or by 0.3 for an early metal's d and 0.7 for a metal's p."}, "notes": ["Our DFT code projects the states on free atoms' orbitals, made orthogonal by Löwdin's method, and our own script averages over energy, so counts and shares are approximate.", "A shell's centre is the mean energy of the middle 80% of its filled states, over all its element's atoms, and its marks are the means around their 10% and 90% points. Its count includes its share of the bonds, so a formally empty shell has one too.", "In our tests against measurement (in arXiv:1505.05245 and arXiv:2007.11150), r²SCAN put the d states of Zn and Cd 1.6 to 3.2 eV too high.", "Energies are from the Fermi level, and states are counted down to −17 eV. A shell may have gaps between its marks, so its centre is a mean and needn't be a level. Weight in a distant band can pull a mark far out, and the centre too.", "Densities of states are of both spins, and are converged to about 5%, except beside narrow peaks and in dips. Those at the Fermi level are averaged over about 0.1 eV, so beside a steep edge they take in its tail.", "The rest of the states lies in shells that aren't named, such as most elements' outer s, or in no orbital, as between the atoms. Most metals' empty p shells aren't projected on, so their neighbours' counts and shares take in part of that weight."], "values": {"filled_shells": {"Zn 3d": {"electrons_per_atom": 9.9, "centre_eV": -7.99, "lower_mark_eV": -8.2, "upper_mark_eV": -7.5}, "Ga 4s": {"electrons_per_atom": 1.2, "centre_eV": -5.79, "lower_mark_eV": -9.8, "upper_mark_eV": -1.5}, "Ga 4p": {"electrons_per_atom": 2.1, "centre_eV": -3.69, "lower_mark_eV": -8.5, "upper_mark_eV": -0.6}, "Al 3p": {"electrons_per_atom": 2.0, "centre_eV": -4.01, "lower_mark_eV": -8.9, "upper_mark_eV": -0.6}}, "states_at_the_fermi_level_per_eV_per_atom": 0.37, "mean_states_per_eV_per_atom_in_ranges_from_the_fermi_level": {"−1.5 to 0 eV": 0.39, "−0.3 to 0 eV": 0.44, "0 to 0.3 eV": 0.37, "0 to 1.5 eV": 0.35}, "shares_at_the_fermi_level_percent": {"Ga 4p": 45, "Al 3p": 33, "Ga 4s": 10, "the rest": 12}, "states_at_the_fermi_level_per_eV_per_atom_of_its_element": {"Zn 3d": 0.016, "Ga 4s": 0.071, "Ga 4p": 0.33, "Al 3p": 0.3}}, "structure": {"cell": {"a": 7.986, "c": 5.627}, "sites": [["Zn", "2a", 0, 0, 0], ["Ga", "2a", 0, 0, 0.4493], ["Ga", "8c", 0.0641, 0.2982, 0.2205], ["Al", "8c", 0.0899, 0.2523, 0.7272]], "relaxed_in": "r²SCAN", "starting_structure": "a calculated one from the Alexandria database"}, "ground_state": {"method": "r²SCAN", "program": "our DFT code", "energy_above_hull_meV_per_atom": 141, "magnetic_order": "none"}, "notes_on_the_results": {"notes": ["Within 1.5 eV of the Fermi level the density of states, per eV and atom and averaged over about 0.1 eV, is highest (0.46) at −0.20 eV. Within 1.5 eV of the Fermi level it is lowest (0.29) at +0.55 eV."]}, "run_times": {"this_property": ["Our DFT code, r²SCAN single point with density of states (10 atoms, 8×8×8 k-mesh, 14×14×14 k-mesh for the density of states): 66 s on 16 vCPUs (Intel Xeon)."]}}